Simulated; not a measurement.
{"formula": "Ba2PtAu3In4", "space_group": "P-4m2", "property": "plasma frequency and Fermi velocity", "method": {"name": "r²SCAN", "program": "The DFT code and BoltzTraP2 26.3.1", "known_error": "In our tests on 28 metals, its plasma frequencies missed the measured ones by 13% in the median and were mostly too high, most of all in the magnets Fe and FeSn, at 1.7 and 2.6 times the measured."}, "notes": ["BoltzTraP2 interpolated the bands from 216 irreducible k-points. The sums over the Fermi surface are at 300 K, without spin–orbit coupling. The plasma frequency is Drude's, unscreened. All electrons are taken to have one mean free path λ, which isn't calculated. Correlations that make electrons heavier are left out."], "values": {"plasma_frequency_eV": 4.36, "rms_fermi_velocity_1e5_m_per_s": 6.07, "resistivity_times_mean_free_path_1e-16_ohm_m2": 16.6, "lowest_plasma_frequency_eV": 3.5, "highest_plasma_frequency_eV": 4.72, "resistivity_times_mean_free_path_along_best_axis_1e-16_ohm_m2": 13.8, "resistivity_times_mean_free_path_along_worst_axis_1e-16_ohm_m2": 28.1}, "structure": {"cell": {"a": 4.858, "c": 11.003}, "sites": [["Ba", "2g", 0, 0.5, 0.239], ["Pt", "1a", 0, 0, 0], ["Au", "1b", 0.5, 0.5, 0], ["Au", "2g", 0, 0.5, 0.6328], ["In", "1c", 0.5, 0.5, 0.5], ["In", "1d", 0, 0, 0.5], ["In", "2g", 0, 0.5, 0.8853]], "relaxed_in": "r²SCAN", "starting_structure": "a calculated one from the Alexandria database"}, "ground_state": {"method": "r²SCAN", "program": "dft", "energy_above_hull_meV_per_atom": 26, "magnetic_order": "none"}, "notes_on_the_results": {"notes": ["The plasma frequency is 4.72 eV in the ab plane and 3.50 along c, with a root mean square of 4.36. On their own k-mesh, these sums have 0.51 states per eV and atom at the Fermi level.", "The resistivity times λ is 13.8 × 10⁻¹⁶ Ω m² in the ab plane and 28.1 along c, with a harmonic mean of 16.6."]}, "run_times": {"this_property": ["r²SCAN single point with band energies (10 atoms, 192 k-points, bands at 40 k-points): 28 s on 4 vCPUs (AMD EPYC).", "r²SCAN single point with band energies, 4 runs (10 atoms, 192 k-points): from 17 s (bands at 90 k-points) to 45 s (bands at 320 k-points) on 16 vCPUs (AMD EPYC), summing to 2.0 min.", "BoltzTraP2, band interpolation and Boltzmann transport, 3 runs (10 atoms, 8 bands): from 5 s (40 irreducible k-points) to 8 s (216 irreducible k-points) on 4 vCPUs (AMD EPYC), summing to 18 s.", "Together these used 35 vCPU-minutes."]}}